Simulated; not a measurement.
{"formula": "BiAuO3", "space_group": "Pbcm", "property": "dielectric response", "method": {"name": "r²SCAN perturbation theory, at 0 K", "program": "dft", "known_error": "In our tests of r²SCAN on salts of Pb or Bi, without spin–orbit coupling, the static permittivity was typically 17% from the measured one and up to 68% (12 crystals), and no electronic permittivity under 10 was compared with a measurement."}, "notes": ["The indices and the reflectance, at normal incidence, hold well below the gap and above the vibrations, and the polarisability is by Clausius and Mossotti's relation. A single permittivity is a mean over directions, and the single index and the reflectance follow from the mean electronic permittivity. The principal indices are listed lowest first, and the birefringence is their spread.", "Tensors have x along a and y in the plane of a and b, and a Born tensor is that of the atom at its site's listed position, with a row for each direction of the field. An element's sites are numbered in the structure's order.", "The listed frequencies are harmonic, at Γ and transverse, with each degenerate set given once. Stability away from Γ wasn't calculated."], "caution": "Some of these results are doubtful; see the notes after them.", "structure": {"cell": {"a": 4.057, "b": 13.06, "c": 5.599}, "sites": [["Bi", "4d", 0.2044, 0.0765, 0.25], ["Au", "4d", 0.4119, 0.8293, 0.25], ["O", "4c", 0.3461, 0.25, 0], ["O", "8e", 0.2299, 0.5732, 0.5109]], "relaxed_in": "r²SCAN", "starting_structure": "a guess, made by putting other elements into another crystal's structure, and relaxing or resizing it with learned potentials"}, "values": {"static_permittivity": 26.8, "electronic_permittivity": 7.01, "ionic_permittivity": 19.8, "refractive_index": 2.65, "principal_refractive_indices": [2.395, 2.651, 2.875], "birefringence": 0.48, "reflectance_below_the_gap": 0.204, "electronic_polarisability_Å3_per_formula_unit": 11.8, "static_permittivity_tensor": [[22.0, 0, 0], [0, 26.8, 0], [0, 0, 31.6]], "electronic_permittivity_tensor": [[5.74, 0, 0], [0, 7.03, 0], [0, 0, 8.27]], "born_charges_e": [{"site": "Bi", "mean": 5.0, "tensor": [[4.91, 0.7, 0], [-0.07, 4.91, 0], [0, 0, 5.18]]}, {"site": "Au", "mean": 1.91, "tensor": [[0.59, -1.3, 0], [-1.62, 2.13, 0], [0, 0, 3.01]]}, {"site": "O1", "mean": -1.82, "tensor": [[-0.92, 0, 0], [0, -2.33, -0.19], [0, -0.31, -2.21]]}, {"site": "O2", "mean": -2.55, "tensor": [[-2.29, -0.28, -0.59], [-0.7, -2.36, -0.24], [-0.99, -0.22, -2.99]]}], "infrared_active_frequencies_cm-1": [35, 71, 88, 91, 99, 119, 162, 168, 248, 253, 253, 280, 304, 425, 467, 492, 545, 587, 616, 630, 649], "permittivity_that_each_adds": [2.32, 1.73, 5.46, 1.92, 0.41, 2.46, 0.64, 0.0, 1.52, 0.2, 0.0, 0.61, 0.6, 0.55, 0.05, 0.03, 0.81, 0.19, 0.16, 0.05, 0.03], "other_optical_frequencies_cm-1": [49, 54, 63, 66, 76, 90, 94, 97, 97, 98, 125, 129, 134, 140, 148, 236, 251, 257, 272, 277, 288, 297, 367, 375, 390, 410, 445, 449, 484, 567, 586, 601, 633, 635, 638, 662], "highest_polar_longitudinal_frequency_cm-1": 660}, "ground_state": {"method": "r²SCAN", "program": "dft", "energy_above_hull_meV_per_atom": 5, "magnetic_order": "none"}, "notes_on_the_results": {"notes": ["The k-mesh may be coarse for the vibrations. It wasn't refined further, since a small error in their forces would change the static permittivity by under 4%.", "The least direct gap is only 1.24 eV in r²SCAN, whose gaps are usually too narrow, and spin–orbit coupling is left out, so the electronic permittivity and the figures that follow from it may be far off.", "Of the 19.8 that the ions add to the mean permittivity, 5.46 comes from the vibration at 88 cm⁻¹ (kinetic energy 52% Bi, 35% Au and 12% O), 2.46 from that at 119 cm⁻¹ (51% Bi, 34% Au and 14% O) and 2.32 from that at 35 cm⁻¹ (76% Bi and 14% Au). The polar vibrations' mean frequency, weighted by what each adds and taken over inverse squares, is 75 cm⁻¹.", "The lowest optical vibration's kinetic energy is 76% Bi and 14% Au, and the highest one's 93% O.", "The structure's symmetry forbids piezoelectricity.", "The remaining notes are on the crystal's structure and ground state.", "In our tests on compounds of Rh, Ir, Pd, Pt or Au with oxygen or a halogen, so narrow a gap in r²SCAN was typically 45 to 65% narrower than HSE06's, which may itself be too wide."]}, "run_times": {"this_property": ["r²SCAN DFPT Γ-point phonons, permittivity and Born charges with their ground state (20 atoms, 80 k-points, further k-points of its own for the field's response): 2.5 min on 16 vCPUs (Intel Xeon)."]}}